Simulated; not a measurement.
{"step": "Pt(CH3)* + H* → Pt* + CH4*", "face": "Pt(111)", "about": "Part of a network of reactions for the thermal atomic layer deposition of Pt on itself. The slab was cut from the crystal at rev-vdW-DF2's lattice (a = 3.954 Å), and is 6.8 Å thick, with its lowest 50% of atoms held. In rev-vdW-DF2's tests of this slab with Cl, CO and an adatom, a finer k-mesh than the energies' moved an energy of adsorption by up to 0.02 eV (1.5%), a wider cell (where the site was the same) by 0.03 eV (1.7%), and more held layers by 0.04 eV (2.7%), where the percentages are of those energies' mean size.", "method": "Plane-wave PAW DFT in our DFT code. rev-vdW-DF2 made the structures and vibrations, from starts that learned potentials proposed, and r²SCAN+rVV10, optB88-vdW and RPBE are single points on those structures. optB88-vdW is close kin to rev-vdW-DF2, so their agreement shows little, and RPBE has no dispersion, so it binds large fragments too weakly. A star marks what is adsorbed. Each fragment is alone in its cell on a clean face, where a film that grows is crowded and rough. Energies are electronic, with no zero-point energy unless they say so. The slab is Pt76, with its lowest 38 atoms held, in a cell of 1.29 nm² by 25 Å, with a dipole correction. Its k-mesh is 2×2 shifted for structures and 3×3 shifted for energies, which are extrapolated from a Gaussian smearing of 0.2 eV. Each energy had a search for lower electronic states. rev-vdW-DF2's also tested for a magnet, and the other methods have spin only where it found one. Wavenumbers are with the slab held still, so by the reduced mass the stretch of a bond to one of its atoms is too low, by up to about half where that atom is much the lighter. Reactants and products are each at their lowest found, and apart, from runs that aren't among those timed here. Atoms count as bonded within 1.22 times the sum of their covalent radii plus 0.1 Å, and hollows of different stacking aren't told apart.", "search": "The learned potential PET-MAD began 18 scans and 40 guesses with the bonds half made, and refined the lowest, which it also tried at 24 other places. Another learned potential climbed from 32 copies of the lowest tops. DFT tried 2 of the lowest paths, and a lower one may exist. Moves between sites and conformers are taken to be faster than the step. One calculator jumped between all these structures, which is the likely cause of any warning on its trajectory's energy.", "known_errors": ["Against 15 barriers of small molecules on Ru, Rh, Ir and NiAl, derived from measurements (three are those of functionals that match molecular beams, one of them RPBE), the mean absolute error was 0.41 eV (46% of the mean size) in rev-vdW-DF2, 0.50 (55%) in r²SCAN+rVV10, 0.35 (39%) in optB88-vdW and 0.16 (18%) in RPBE. On average rev-vdW-DF2 put the 7 from the gas 0.56 eV (77%) too low, the 5 splittings on the surface 0.29 eV (31%) too low and the 3 recombinations 0.28 eV (22%) too high. In rev-vdW-DF2, 29 differences between them of over 0.2 eV (0.87 on average) were 58% off, and 86% had the right sign. So rev-vdW-DF2 missed our pass mark (0.2 eV and 25%, with differences under 50% off and 85% right in sign). RPBE met it. Trends between faces are barely tested. No measured case had a halogen, a precursor or a large ligand, or was on Mo or a silicide.", "In all 26 whole reactions that were checked against tabulated enthalpies (of metal halides, carbonyls and RuO₄), all four methods put the way from the gaseous precursor to the film too far uphill, by a mean 1.6 to 1.9 eV a molecule (47% to 57% of the mean size). Their spread doesn't show this error, and how it's shared among the steps is unknown.", "A random 162 steps were searched again on PET-MAD alone, about three times as hard and from another seed. In rev-vdW-DF2 its top was over 0.1 eV lower (about 14% of a typical barrier) in 24, and that much higher in 11. Only 10 of the lower ones were converged saddles that lead to the products, and those were at most 0.5 eV lower.", "As a test of the program alone, VASP made r²SCAN+rVV10 single points on the same structures for 1099 steps of smaller fragments without spin. Its barriers differed from our DFT code's by a mean 0.004 eV (0.6% of their mean size), and by at most 0.03."], "outcome": "The top is a saddle that was converged on DFT's forces, with a negative curvature along its mode. DFT relaxations from its two sides gave the structures before and after it. Those could stop at 0.05 eV/Å, so either may be a shelf and no true minimum. It's the highest point of a path of several stages, not all of which DFT followed.", "top_above_the_reactants_eV": {"rev-vdW-DF2": 0.47, "r²SCAN+rVV10": 0.62, "optB88-vdW": 0.42, "RPBE": 0.35, "range": "0.27 eV, 58% of their mean size (0.20 eV without RPBE)"}, "reaction_energy_eV": {"rev-vdW-DF2": 0.35, "r²SCAN+rVV10": 0.49, "optB88-vdW": 0.21, "RPBE": 0.16, "range": "0.33 eV, 109% of their mean size (0.28 eV without RPBE)", "signs": "agree"}, "rates": {"about": "By transition-state theory, at kT/h over the highest in free energy of the top and the two sides, with no tunnelling, diffusion or count of equivalent paths. Where two fragments meet, a constant is per site, and is to be multiplied by both coverages. The adsorbate's atoms vibrate harmonically on a rigid slab, with imaginary modes and those under 50 cm⁻¹ raised to that, which understates the entropy of what is loosely bound.", "°C": [200, 300, 400], "forward": {"rev-vdW-DF2_zero_point_change_to_the_top_eV": 0.04, "rev-vdW-DF2_prefactor_over_the_top_at_300_°C_per_s": "1.9e+13", "log10_rate_constant_per_s": {"rev-vdW-DF2": [7.8, 8.8, 9.5], "r²SCAN+rVV10": [6.2, 7.5, 8.4], "optB88-vdW": [8.3, 9.2, 9.9], "RPBE": [9.1, 9.8, 10.4], "range": [2.9, 2.3, 2.0], "range_without_RPBE": [2.1, 1.7, 1.5]}}, "backward": {"rev-vdW-DF2_zero_point_change_to_the_top_eV": -0.1, "rev-vdW-DF2_prefactor_over_the_top_at_300_°C_per_s": "2.6e+11", "log10_rate_constant_per_s": {"rev-vdW-DF2": [11.2, 11.2, 11.2], "r²SCAN+rVV10": [11.1, 11.2, 11.2], "optB88-vdW": [10.2, 10.4, 10.6], "RPBE": [10.5, 10.6, 10.7], "range": [1.0, 0.8, 0.6], "range_without_RPBE": [1.0, 0.8, 0.6]}}}, "in_rev-vdW-DF2": {"apart": {"Pt(CH3)*": "Pt to 3 Pt", "H*": "H to 3 Pt", "Pt*": "Pt to 3 Pt", "CH4*": "no bond to the slab"}, "along_the_path": {"before": {"eV_against_the_top_on_the_structures_mesh": -0.28, "parting_Pt1–C2_Å": 2.04, "forming_C2–H6_Å": 2.4, "bonded": "Pt to 3 Pt"}, "top": {"eV_against_the_top_on_the_structures_mesh": 0.0, "parting_Pt1–C2_Å": 2.13, "forming_C2–H6_Å": 1.56, "bonded": "Pt to 3 Pt"}, "after": {"eV_against_the_top_on_the_structures_mesh": -0.32, "parting_Pt1–C2_Å": 2.48, "forming_C2–H6_Å": 1.14, "bonded": "Pt to 3 Pt"}}, "at_the_top": {"bonds_to_the_slab_Å": {"Pt1–Pt(s)": [2.6, 2.62, 2.67]}, "own_bonds_Å": {"Pt1–C2": 2.13, "C2–H3": 1.1, "C2–H4": 1.09, "C2–H5": 1.11, "Pt1–H6": 1.59}, "bader_charge_e": 0.16, "bader_charges_e": {"Pt1": 0.06, "C2": -0.13, "H3": 0.04, "H4": 0.06, "H5": 0.06, "H6": 0.09}, "work_function_eV": {"clean": 5.95, "with_it": 5.25}, "d_band_centre_of_the_bonded_atoms_when_clean_eV": -2.18, "largest_move_of_a_slab_atom_Å": 0.12, "wavenumbers_cm-1": "701i 51 56 73 100 105 127 256 482 815 883 1204 1376 1407 2146 2905 3009 3061", "structure_Å": "Pt1 0.00 0.00 2.02; C2 1.01 -0.24 3.88; H3 0.54 -0.69 4.76; H4 2.02 -0.64 3.74; H5 1.04 0.86 4.02; H6 0.17 -1.23 3.02; Pt(s) -0.72 -1.60 0.02; Pt(s) -1.04 1.28 0.02; Pt(s) 1.66 0.13 0.00"}}, "run_times": ["a search for a fragment's poses with the learned potential PET-MAD (81 atoms): 172 s on 16 vCPUs (Intel Xeon).", "a search for a step's saddles with the learned potential PET-MAD (82 atoms): 2,132 s on 16 vCPUs (AMD EPYC).", "rev-vdW-DF2 search for a saddle and its ends in our DFT code, with the learned potential PET-MAD choosing the steps (82 atoms): 1,024 s on 16 vCPUs (AMD EPYC).", "rev-vdW-DF2 relaxation of a slab in our DFT code (76 atoms): 85 s on 16 vCPUs (Intel Xeon).", "rev-vdW-DF2 single point on a slab in our DFT code, with a search for lower electronic states, 3 runs (76 to 82 atoms): 26 to 521 s each on 16 vCPUs (AMD EPYC).", "r²SCAN+rVV10 single point on a slab in our DFT code, with a search for lower electronic states, 2 runs (76 to 82 atoms): 201 to 218 s each on 16 vCPUs (AMD EPYC).", "optB88-vdW single point on a slab in our DFT code, with a search for lower electronic states, 2 runs (76 to 82 atoms): 90 to 106 s each on 16 vCPUs (AMD EPYC).", "RPBE single point on a slab in our DFT code, with a search for lower electronic states, 2 runs (76 to 82 atoms): 58 to 88 s each on 16 vCPUs (AMD EPYC, Intel Xeon).", "searches for saddles and their ends with a learned potential, and not DFT (82 atoms): 18 s on one shared H100.", "rev-vdW-DF2 force constants of an adsorbate by finite differences in our DFT code (82 atoms): 787 s on 16 vCPUs (AMD EPYC)."]}